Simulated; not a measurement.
{"formula": "NbWS4", "space_group": "Pm", "property": "electric field gradients and quadrupole couplings", "method": {"name": "r²SCAN+rVV10", "program": "dft", "known_error": "In our tests on 74 crystals, 83 quadrupole couplings of various elements lay typically 10% from the measured ones, and within 25% four times in five, though small ones can be far off."}, "notes": ["The gradients are for atoms at rest. Vzz is the tensor's principal value of largest size. A coupling is the size of eQVzz/h, for the isotope's tabulated quadrupole moment Q (Stone, IAEA, INDC(NDS)-0833, 2021). A site's number counts its element's sites in the structure's order.", "Spin–orbit coupling is left out, which can move the gradients at and beside W. In our tests it moved some heavy elements' by next to nothing, and Bi's in Bi₂Se₃ by over half.", "We haven't compared a gradient at W with measurement, so the known error doesn't cover it."], "caution": "Some of these results are doubtful; see the notes after them.", "structure": {"cell": {"a": 5.662, "b": 3.26, "c": 6.361, "beta": 107.26}, "sites": [["Nb", "1a", 0, 0, 0], ["W", "1b", 0.4893, 0.5, -0.0003], ["S", "1a", 0.5717, 0, 0.7486], ["S", "1a", 0.7389, 0, 0.2506], ["S", "1b", 0.08, 0.5, 0.7417], ["S", "1b", 0.252, 0.5, 0.2571]], "relaxed_in": "r²SCAN+rVV10", "starting_structure": "a calculated one, made by putting other elements into a structure from the Materials Project or the Crystallography Open Database and relaxing it with the learned potential PET-OMat"}, "values": {"sites": {"Nb": {"Vzz_1e21_V_per_m2": -5.76, "asymmetry": 0.01, "Vzz_axis": "at 50° to its shortest bond (to S)", "isotope": "93Nb", "quadrupole_coupling_size_MHz": 44.5, "highest_NQR_line_MHz": 7.42}, "W": {"Vzz_1e21_V_per_m2": -16.5, "asymmetry": 0.07}, "S1": {"Vzz_1e21_V_per_m2": -5.21, "asymmetry": 0.53, "isotope": "33S", "quadrupole_coupling_size_MHz": 8.74, "highest_NQR_line_MHz": 4.56}, "S2": {"Vzz_1e21_V_per_m2": -5.51, "asymmetry": 0.5, "isotope": "33S", "quadrupole_coupling_size_MHz": 9.24, "highest_NQR_line_MHz": 4.81}, "S3": {"Vzz_1e21_V_per_m2": 3.63, "asymmetry": 0.85, "isotope": "33S", "quadrupole_coupling_size_MHz": 6.09, "highest_NQR_line_MHz": 3.39}, "S4": {"Vzz_1e21_V_per_m2": 3.56, "asymmetry": 0.81, "isotope": "33S", "quadrupole_coupling_size_MHz": 5.98, "highest_NQR_line_MHz": 3.3}}}, "ground_state": {"method": "r²SCAN+rVV10", "program": "dft", "energy_above_hull_meV_per_atom": 14, "magnetic_order": "none"}, "notes_on_the_results": {"notes": ["By Löwdin's projections, Nb's d orbitals hold 4.10 electrons, and dxy + dx²−y² − (dxz + dyz)/2 − dz² is +0.07, with z along the axis of Vzz. These counts move charge from anions to cations, so they compare only between sites with like neighbours, and to about 0.03 electron. A positive imbalance makes Vzz more positive, but uneven p orbitals, which aren't counted, often outweigh it.", "At W, S1, S2, S3 and S4, a coarser mesh of k-points may change the gradient by up to a quarter, or by 0.04 × 10²¹ V/m² where it is small.", "Where the asymmetry is near 1, Vzz's sign and axis say little."]}, "run_times": {"this_property": ["r²SCAN+rVV10 single point with electric field gradients, 2 runs (6 atoms): 33 s (1,650 k-points) and 36 s (3,432 k-points) on 16 vCPUs (Intel Xeon).", "r²SCAN+rVV10 single point (6 atoms, 756 k-points): 26 s on 16 vCPUs (Intel Xeon).", "Together these used 25 vCPU-minutes."]}}